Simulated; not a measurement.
{"film": "amorphous In–Ga oxide (In:Ga = 1:1)", "defect": "one F in place of an O", "series": "F atoms in place of O in amorphous In–Ga oxide (In:Ga = 1:1), from site to site", "method": "Plane-wave PAW DFT in our DFT code, at the one k-point (¼, ¼, ¼) and at the film's own fixed lattice. r²SCAN found the structures, with the middle of a smooth cutoff at 330 eV in the searches and then at 540 eV. HSE06, DD-PBE0 and HISS are single points at those structures, at 510 eV. DD-PBE0 has 1/ε∞ = 0.275 of exact exchange, by the film's calculated ε∞, and HISS is a double range-separated hybrid. An even number of electrons was relaxed without spin, and then tested for a lower magnetic state in r²SCAN, but not in the hybrids. \"HSE06, relaxed\" is no single point, but has each structure converged again in HSE06. At each charge DFT relaxed starting structures about the site. Where a first round of those gave a form of the wanted sort, with an even number of electrons, a learned potential proposed more. The lowest form of that sort was taken, which needn't be the lowest in the cell. Where hops were searched, it then settled, step by step, into any lower minimum that it reaches with its charge kept, either over less than 0.2 eV or, if that minimum is no hop away, by a way no higher than its lowest hop. The film wasn't annealed about it. At +1 it's the ion F⁻ at the chosen O's site, or within 2.5 Å of it. At −1, r²SCAN searched for a form that traps two further electrons on metals, of which one lies within 4.2 Å of that site or of the ion. Where there is none, or the level (+1/−1) lies over the conduction edge, it's a shallow donor as far as this search shows, and any such trap is at most metastable. Its starts had the ion at or beside its site, so that form and level are for an ion that has had no time to diffuse away. Parting into a neutral vacancy and a distant ion is often lower, and is estimated apart, where both were calculated. That adds the vacancy's formation energy to that of the added ion that is its cell's lowest in r²SCAN, with no interaction or barrier. Charge 0 wasn't searched, since all three traps of one electron that we tested gave it to the band in a larger cell. A formation energy has the Fermi level at the same method's conduction edge, counts F from ½F₂ and O from ½O₂ at rest, and has Kumagai and Oba's correction for a charge's images. A level (q/q′) is the Fermi level at which those charges' lowest forms tie. Unless they say otherwise, levels are counted from the same method's conduction edge in the perfect cell, with its atoms at rest, so a positive one is in the band. The valence edge is that cell's highest filled level, and a level under it means that the holes would rather be in the band. Two charges' forms may lie at different places, and what is calculated from both then includes the energy of that move. The edges are from a 2×2×2 mesh through Γ. Electrons that spread over more than a quarter of the atoms are the band's, and give no value. Atoms' charges and spins, lengths and harmonic wavenumbers are r²SCAN's, the last with all but the defect's own atoms held. A free energy adds the ideal gases, those atoms' modes and an O₂'s spin states, less the chosen O's three modes for each O of the film that those atoms include or replace, and no other change in the film's vibrations or edges. To see whether the glass itself had relaxed, each of r²SCAN's forms was undone and relaxed, which can miss a gain. A form one hop away wasn't, and may include one. It's the end of a hop that was recorded, and others may end lower. In, Ga and Zn count as bonded to O, F or N within 2.65, 2.35 and 2.5 Å, and to Cl within 0.35 more. Two anions are bonded within 2.1 Å, or 2.3 with Cl. A metal's count of O leaves out an added O₂. Its bond to O is broken or made if it passes that length by 0.15 Å on both sides. Coordinates are in Å from the middle of the defect's anions, or from the O that has most of a lone hole, as are a form's distances to the chosen site and to other forms. The film's change leaves out any atom that is added or taken out, with its bonds.", "film's_making": "The film is modelled by 8 cubic, periodic and stoichiometric cells of 180 atoms, with no surface and no hydrogen of their own. A learned potential cooled each from a melt, at 10 K/ps from 1,900 to 700 K, at no pressure. r²SCAN relaxed the cells to zero pressure, though a cube keeps a shear stress of about 1 GPa, and aged them: it put a vacancy (neutral, and +2) or a proton at each O, or a hydride beside each metal atom, relaxed, undid that and relaxed again, and kept any form that was over 0.04 eV lower with no O–O or metal–metal bond. A wider search can still find lower ones. A sputtered or ALD film isn't made so, and its structure may differ.", "known_errors": "At 30 sites of ten such defects in three compositions, r²SCAN's search was repeated with up to twice the starts and other random shakes. Of their 55 forms, 51 kept their energy within 0.05 eV. The other four differed by 0.3 to 0.5 eV (20 to 35% of r²SCAN's mean gap), two each way, so a search can miss a lower form. The two that fell were among the five traps beside F or Cl, so the level (+1/−1) may well be too high, there by 0.15 eV. In cells four times as large, relaxed again in r²SCAN at the lower cutoff and with no new search, 55 formation energies moved by 0.13 eV, and 39 levels by 0.12 (root mean squares; both about 9% of that gap). Those of charged added O, of two holes and of two trapped electrons moved by up to 0.5. At the same structures, 16 r²SCAN levels differed in VASP by 0.04 eV, and 47 formation energies by 0.08 (root mean squares; 3 and 6% of that gap). From each method's conduction edge, 27 two-electron levels of added O, and of N, F or Cl in an O's place, lay on average 0.60 eV higher in r²SCAN than in the RPA with G₀W₀'s edge, and 0.42 higher in HSE06 (20 and 14% of G₀W₀'s gap). DD-PBE0's and HISS's differed from the RPA's by 2 and 4% of it (root mean squares).", "lab_check": "No energy or level of this defect in an amorphous film was compared with a measurement, so those and their trends with composition are unchecked. In crystals, the enthalpies of making ZnF₂ and GaF₃ from their metals' oxides and F₂, with O₂ given off, were compared with measured ones, at 298 K and with r²SCAN's harmonic modes. HSE06's were 2.5% off (0.05 eV for each F; a root mean square), within our bar of 0.2 eV, r²SCAN's and DD-PBE0's 3%, and HISS's 6%. In crystalline In₂O₃ and ZnO, r²SCAN's search found no form that traps further electrons. That agrees with measured films of In₂O₃ and (Mg,Zn)O, in which F is a shallow donor, though most of their F gives no carrier. HSE06's gap of amorphous InGaZnO₄ is 21% under measured ones, and DD-PBE0's and HISS's are 8 to 9% over.", "cell": {"atoms": "In36 Ga36 O108", "side_Å": 13.21, "film's_density_g/cm³": 6.02}, "site": "cell 2, site 170 (In2Ga), an O that was chosen at random, apart from its cell's others, though its defect then led to a lower form of the cell", "that_O_in_the_perfect_film": {"its_metals_(and_how_many_O_each_has)": "Ga at 1.84 Å (4 O), In at 2.02 Å (5 O), In at 2.21 Å (6 O)", "Bader_charge_e": -1.29, "electron's_potential_energy_over_the_mean_at_O_eV": 0.3, "atoms_within_3.5_Å_of_it_xyz": "O 0.00 0.00 0.00; Ga -0.26 -0.90 1.59; In 1.90 0.54 -0.42; In -1.83 1.20 0.33; O -1.49 0.28 2.23; O 0.98 1.99 -1.71; O -0.65 -2.61 1.17; O -0.32 -0.72 -2.88; Ga -0.30 1.11 -2.76; O 2.57 -1.50 0.49; O -2.98 -0.55 -0.01; O 1.21 -0.68 2.77; O -0.81 2.96 0.68; Ga 1.13 -1.74 -2.39; O -1.93 1.67 -1.93; O 2.60 -0.67 -2.11"}, "cell's_gap_eV": {"r²SCAN": 1.54, "HSE06": 2.55, "DD-PBE0": 3.49, "HISS": 3.51, "HSE06, relaxed": 2.6}, "calculated_static_permittivity_in_the_correction": 12.9, "charges": [{"charge": "+1", "starting_structures": "22", "it_is": "a fluoride ion", "its_anions": [{"atom": "F", "its_metals_(and_how_many_O_each_has)": "Ga at 1.94 Å (3 O), In at 2.14 Å (4 O), In at 2.44 Å (5 O)", "Bader_charge_e": -0.79}], "from_the_chosen_site_Å": 0.08, "film's_change": {"furthest_move": "In by 0.19 Å"}, "atoms_within_3.5_Å_xyz": "F 0.00 0.00 0.00; Ga -0.36 -0.87 1.69; In 1.99 0.58 -0.54; In -2.00 1.36 0.32; O -1.52 0.40 2.15; O 0.92 1.95 -1.67; O -0.68 -2.52 1.10; O 2.56 -1.30 0.41; O -0.35 -0.69 -2.88; O 1.18 -0.59 2.69; O -2.99 -0.46 -0.07; Ga -0.35 1.14 -2.81; O -0.78 2.97 0.63; Ga 1.14 -1.72 -2.47; O -1.95 1.73 -1.95; O 2.61 -0.64 -2.21", "its_own_atoms'_wavenumbers_cm⁻¹": [445, 287, 199], "formation_energy_eV": {"r²SCAN": -1.1, "HSE06": -0.9, "DD-PBE0": -0.52, "HISS": -0.56, "HSE06, relaxed": -0.87}, "of_which_the_images'_correction_in_r²SCAN_eV": 0.12, "to_add_for_a_free_energy_eV": {"against": "1 bar of F₂ and 0.2 bar of O₂", "100 °C": -0.06, "250 °C": -0.09, "400 °C": -0.12}}, {"charge": "−1", "starting_structures": "47, of which 33 shared their charge with a band, or had no bond to hold it", "it_is": "a fluoride ion, with two electrons trapped near it", "its_anions": [{"atom": "F", "its_metals_(and_how_many_O_each_has)": "Ga at 1.92 Å (3 O), In at 2.37 Å (5 O), In at 2.41 Å (2 O)", "Bader_charge_e": -0.81}], "trapped_electrons": {"of_the_highest_filled_level": "In with 2 O has 36% (and gains 0.89 e)"}, "from_the_chosen_site_Å": 0.28, "film's_change": {"furthest_move": "In by 0.90 Å", "move_over_0.5_Å": "1 In and 1 O", "bonds_broken": "2 In–O"}, "atoms_within_3.5_Å_xyz": "F 0.00 0.00 0.00; Ga -0.08 -0.74 1.76; In -1.82 1.44 0.47; In 1.93 1.41 0.32; O -1.24 0.52 2.30; O -0.18 -0.53 -2.72; O -0.50 -2.43 1.32; O 1.06 2.22 -1.52; Ga -0.13 1.30 -2.60; O -2.93 -0.33 0.19; Ga 1.31 -1.51 -2.22; O 2.63 -1.52 0.70; O -1.79 1.86 -1.77; O -0.63 3.10 0.82; O 1.36 -0.53 2.94; O 1.01 -3.02 -1.24; O 2.79 -0.50 -2.04", "its_own_atoms'_wavenumbers_cm⁻¹": [404, 234, 203], "trapped_electrons'_Kohn–Sham_level_from_the_conduction_edge_eV": {"r²SCAN": 0.13, "HSE06": -0.28, "DD-PBE0": -1.06, "HISS": -0.63, "HSE06, relaxed": -0.52}, "formation_energy_eV": {"r²SCAN": 0.49, "HSE06": 0.33, "DD-PBE0": -0.03, "HISS": 0.2, "HSE06, relaxed": 0.26}, "of_which_the_images'_correction_in_r²SCAN_eV": 0.08, "to_add_for_a_free_energy_eV": {"against": "1 bar of F₂ and 0.2 bar of O₂", "100 °C": -0.07}}], "between_the_charges'_forms_in_r²SCAN_Å": {"+1 and −1": 0.3}, "levels_from_the_conduction_edge_eV": {"(+1/−1)": {"r²SCAN": 0.79, "HSE06": 0.62, "DD-PBE0": 0.24, "HISS": 0.38, "HSE06, relaxed": 0.57}}, "stablest_of_these_charges_at_the_conduction_edge,_before_any_hop": {"r²SCAN": "+1", "HSE06": "+1", "DD-PBE0": "+1", "HISS": "+1", "HSE06, relaxed": "+1"}, "those_methods_agree_on_it": true, "notes": ["Adding this defect and undoing it lowered the cell by 0.30 eV in r²SCAN, so the search began again from the lower cell, in which the chosen O may have moved, and all values are counted from that.", "At charge −1, in r²SCAN and HSE06, the highest filled level lies over the conduction edge or within 0.3 eV of it, so in a larger cell the band may take its electrons.", "In r²SCAN, HSE06, DD-PBE0, HISS and relaxed HSE06 it's a shallow donor here, unless the ion can leave its site behind, and this form at −1 is at most metastable."], "note_on_the_runs": "A run of rough relaxations has up to four, with the time of all and the steps of the longest.", "run_times": ["rough r²SCAN relaxations of a search, in our DFT code, 60 runs (180 atoms): 95 to 6,154 s each on 4 vCPUs (AMD EPYC, Intel Xeon).", "relaxations with a learned potential, and not DFT, 2 runs (180 atoms): 5 to 6 s each on one shared H100.", "r²SCAN relaxation and single point, in our DFT code, 4 runs (180 atoms): 189 to 289 s each on 8 vCPUs (AMD EPYC).", "single points in HSE06, DD-PBE0, HISS, with the search for lower states, in our DFT code, 3 runs (180 atoms): 42 to 69 s each on one H100.", "HSE06 relaxation and single point, in our DFT code, 3 runs (180 atoms): 22 to 35 s each on one H100.", "r²SCAN force constants by finite differences, in our DFT code, 3 runs (180 atoms): 249 to 962 s each on 8 vCPUs (AMD EPYC, Intel Xeon).", "the molecule F₂ in each method, with its modes, in our DFT code (2 atoms): 213 s on 8 vCPUs (Intel Xeon).", "the molecule O₂ in each method, in our DFT code (2 atoms): 256 s on 8 vCPUs (AMD EPYC).", "rough r²SCAN relaxations of a search, in our DFT code (180 atoms): 43 s on 8 vCPUs (AMD EPYC).", "single points in r²SCAN, HSE06, DD-PBE0, HISS, with the search for lower states, in our DFT code (180 atoms): 156 s on one H100.", "single points in HSE06, with the search for lower states, in our DFT code (180 atoms): 45 s on one H100."]}